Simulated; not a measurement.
{"formula": "Si", "space_group": "Pm-3n", "property": "lattice thermal conductivity", "of": {"temperature_K": 300}, "method": {"name": "the phonons' Boltzmann equation with three-phonon, four-phonon and isotope scattering, and wave-like tunnelling between branches, on forces from r²SCAN", "program": "The DFT code, phono3py 4.13 and FourPhonon 1.3, with our own scripts for the force constants", "known_error": "In our test of r²SCAN near 300 K on 44 crystals that are bonded in three dimensions, it lay typically 13% above single crystals' measured values and 50% above polycrystals', and one in ten was off by a factor of 2."}, "notes": ["The conductivity is a mean over directions, for the perfect lattice as it is at 0 K, whether or not that survives to this temperature.", "The force constants were fitted to the forces in 24 randomly displaced supercells.", "The strongest bonds set the cubic forces' share, which says little of a loosely held atom.", "The carriers' medians are weighted by the heat that each mode carries, and that of the free path needn't be the product of the other two. These medians follow whichever modes still carry the heat, so more scattering can raise them.", "Branches are counted from the lowest at each wavevector.", "The phonons' mesh has 125 wavevectors, and a listed mode's share of the heat is that of all its equivalent wavevectors together. The modes nearest Γ also stand for the longer waves that the mesh misses, so their shares, and those of the lowest frequencies, depend on the mesh.", "Tunnelling between branches is in the conductivity, and is left out of the shares of the heat and of the medians.", "Wavevectors q are in the reciprocal axes of the conventional cell.", "The remaining notes are on the crystal's structure and ground state.", "The gap in r²SCAN is typically 20 to 30% too narrow, by our tests."], "caution": "The crystal's structure or ground state is in some doubt; see the notes after the results.", "values": {"conductivity_W_per_m_K": 63, "isotopically_pure_conductivity_W_per_m_K": 64, "conductivity_in_100_nm_grains_W_per_m_K": 11, "frequency_below_which_heat_is_carried_in_100_nm_grains_cm-1": {"50%": 115, "90%": 243}, "percent_of_heat_by_the_lowest_three_branches_in_100_nm_grains": 41, "lattice_thermal_diffusivity_mm2_per_s": 43, "isochoric_heat_capacity_MJ_per_m3_K": 1.45, "heat_carriers": {"median_free_path_nm": 860, "median_speed_km_per_s": 4.5, "median_lifetime_ps": 160, "percent_of_heat_capacity_that_carries_half_the_heat": 0.5}, "frequency_below_which_heat_is_carried_cm-1": {"50%": 69, "90%": 124}, "percent_of_heat_by_frequency_cm-1": {"0 to 40": 17, "40 to 60": 24, "60 to 80": 28, "80 to 100": 14, "100 to 120": 5, "120 to 140": 4, "140 to 160": 2, "160 to 180": 1, "180 to 200": 0, "over 200": 5}, "percent_of_heat_by_branch": {"1": 28, "2": 28, "3": 25, "4": 3, "5": 2, "6": 1, "7 to 138": 13}, "modes_that_carry_the_most_heat": [{"branch": 3, "at": "q = (1/5, 1/5, 0)", "equivalent_wavevectors": 12, "frequency_cm-1": 78, "speed_km_per_s": 8.2, "lifetime_ps": 160, "percent_of_heat": 9.9}, {"branch": 3, "at": "q = (1/5, 0, 0)", "equivalent_wavevectors": 6, "frequency_cm-1": 55, "speed_km_per_s": 8.2, "lifetime_ps": 230, "percent_of_heat": 8.6}, {"branch": 2, "at": "q = (1/5, 0, 0)", "equivalent_wavevectors": 6, "frequency_cm-1": 33, "speed_km_per_s": 4.9, "lifetime_ps": 640, "percent_of_heat": 8.6}, {"branch": 1, "at": "q = (1/5, 0, 0)", "equivalent_wavevectors": 6, "frequency_cm-1": 33, "speed_km_per_s": 4.9, "lifetime_ps": 640, "percent_of_heat": 8.6}, {"branch": 1, "at": "q = (1/5, 1/5, 0)", "equivalent_wavevectors": 12, "frequency_cm-1": 44, "speed_km_per_s": 4.5, "lifetime_ps": 300, "percent_of_heat": 5.9}, {"branch": 2, "at": "q = (1/5, 1/5, 0)", "equivalent_wavevectors": 12, "frequency_cm-1": 46, "speed_km_per_s": 4.7, "lifetime_ps": 240, "percent_of_heat": 5.2}, {"branch": 1, "at": "q = (2/5, 1/5, 0)", "equivalent_wavevectors": 24, "frequency_cm-1": 68, "speed_km_per_s": 4.2, "lifetime_ps": 160, "percent_of_heat": 4.3}, {"branch": 2, "at": "q = (2/5, 1/5, 0)", "equivalent_wavevectors": 24, "frequency_cm-1": 70, "speed_km_per_s": 4.2, "lifetime_ps": 160, "percent_of_heat": 4.1}], "heat_capacity_weighted_anharmonic_linewidth_percent_of_frequency": 0.23, "cubic_forces_at_classical_thermal_displacements_percent_of_harmonic": 15, "four_phonon_percent_of_heat_carrying_phonons_scattering": 5, "tunnelling_percent_of_conductivity": 1}, "measured": ["Measured on Si (diamond cubic, Fd-3m): thermal conductivity 150 W/(m K) (300 K).", "Measured on Si (diamond, Fd-3m): thermal conductivity 1.5 W/(cm K), or 150 W/(m K)."], "structure": {"cell": {"a": 10.188}, "sites": [["Si", "6c", 0.25, 0, 0.5], ["Si", "16i", 0.1837, 0.1837, 0.1837], ["Si", "24k", 0, 0.3079, 0.1172]], "relaxed_in": "r²SCAN", "starting_structure": "a calculated one from the Alexandria database"}, "ground_state": {"method": "r²SCAN", "program": "dft", "energy_above_hull_meV_per_atom": 93, "magnetic_order": "none"}, "notes_on_the_results": {"notes": ["The conductivity would be 5% higher without four-phonon scattering, and 1% higher in the relaxation-time approximation.", "Our own correction for the longest sound waves, which phono3py's mesh samples poorly, gives 20% of the conductivity.", "The grains' walls are taken to scatter every phonon. The conductivity in grains includes 0.63 W/(m K) of tunnelling, which was calculated again with the walls' scattering added to the modes' widths.", "By the fitted force constants, the lowest optical mode at Γ is 117 cm⁻¹; and the lowest mode of the waves that double the cell, at X, is 76 cm⁻¹, moving the atoms mostly across the wavevector.", "A separate calculation of its harmonic spectrum, by frozen waves, found no imaginary mode at its own wavevectors.", "The remaining notes are on the crystal's structure and ground state.", "Another structure of this formula, a measured one (COD 4104917) in space group Fd-3m, lies 93 meV per atom below the crystal."]}, "run_times": {"this_property": ["Drawing of randomly displaced supercells: 2 s on 4 vCPUs (AMD EPYC).", "r²SCAN single point, 28 runs: from 18 s (184 atoms, 2 k-points) to 56 s (230 atoms, 4 k-points) on 16 vCPUs (AMD EPYC), summing to 13 min.", "phono3py and FourPhonon, phonon Boltzmann transport with three-phonon scattering and randomly sampled four-phonon processes, after a fit of force constants to given forces (46 atoms, 125 three-phonon q-points): 3.8 min on 16 vCPUs (AMD EPYC).", "Together these used 4.4 vCPU-hours."]}}